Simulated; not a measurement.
{"compound": "Ga(C7H9N)Cl3", "formula": "C7H9Cl3GaN", "g_per_mol": 283.2, "ligands_with_charges_guessed_from_their_bond_lengths": {"C7H9N": "Cc1cncc(C)c1, bound by 1 N", "Cl": "[Cl-], bound by 1 Cl"}, "crystal": "The start is a measured structure (at 143 K, Nogai et al., 2003, doi:10.1039/b305792e; COD 7013238). As it's used here, it's in P-1 and is made of molecules, with 2 C7H9Cl3GaN in a primitive cell.", "method": "Plane-wave PAW DFT in VASP 6.6.1, at 520 eV, without spin–orbit coupling. rev-vdW-DF2 relaxed the crystal, with its cell and in its starting symmetry unless a mode at Γ proved clearly unstable, and the free molecule. r²SCAN-D4, r²SCAN+rVV10 and, in all but the dearest crystals, PBE0-D4 are single points on those structures. The compound is taken to stay this crystal and to evaporate whole: melting, other crystal forms, the loss of a ligand and decomposition weren't calculated, so a value doesn't show that it can be sublimed. Each molecule is in a cube that keeps it over 9 Å from its images, with a dipole correction. The crystal's k-mesh is 3×2×2 for its energies, in a primitive cell of 6.9×9.2×9.5 Å. PBE0's exact exchange is cut off at 7 Å in both phases. No larger or smaller molecule was tried in the vapour. Every method shares rev-vdW-DF2's harmonic vibrations. The crystal has no thermal expansion or disorder, which overstates the entropy of sublimation and the pressure. The gas is ideal, with one conformer and any mirror image. Above its melting point the real pressure is the liquid's, which is lower. The vibrations come from finite differences, of 0.007 Å in the gas and 0.015 Å in the crystal, in a cell of 126 atoms at one k-point, with Phonopy and no dipole–dipole correction. Imaginary modes count as real, and none as under 8 cm⁻¹. By our own approximation, each group that can turn has a weak further spring, so that its entropy tends to a free rotor's and doesn't grow without limit.", "known_errors": ["In a check against measurements, rev-vdW-DF2 met our marks for enthalpies and temperatures, but missed our mark for changes between like compounds. They're mostly halides, carbonyls, cyclopentadienyls and β-diketonates, with no amide or alkoxide. Some vibrations, single points and gases' shapes were redone after its first scores.", "On 69 measured crystals the enthalpy's mean error was 13% in rev-vdW-DF2, 13% in r²SCAN-D4, 19% in r²SCAN+rVV10 and 11% in PBE0-D4, with biases of +8%, +3%, +17% and +3%. Part of that is the measurements', as two of one compound differ by 13% on average, in the 39 that have several. In rev-vdW-DF2 the change between 92 like pairs was off by 14 kJ/mol (81% of its mean size), with the right sign in 40 of the 53 changes of 10 kJ/mol or more.", "On 29, the kelvins at which a measured pressure is reached were off by 8%, 12%, 8% and 12%, in that order of methods, and the pressures by a mean 1.0, 1.6, 1.0 and 1.7 powers of ten. For the 16 metal-organics, hypothetical packings included, log10 of the calculated pressure over the measured one averaged +1.2, +1.9, +0.1 and +2.4, and 9 M(acac)3's entropies of sublimation were 12 to 20% too high, which r²SCAN+rVV10's high enthalpies offset.", "Hypothetical packings were off by 24% in 25 enthalpies and 15% in 6 temperatures, in rev-vdW-DF2. The worst temperature, ZrBr4's, was off by -44%.", "A second DFT program, our DFT code, repeated 44 early crystals' static energies on the same structures. It differed by a mean 1.5% in r²SCAN+rVV10, but was always lower in rev-vdW-DF2: by 4 to 7% for compounds with carbon, and by up to 18% for halides.", "In small crystals, 680 eV (six tested) or finer grids (five) moved the static energies by 0.6% at most. Another 3 Å on the least vacuum and the mesh's least repeat (eleven) moved them by up to 0.3%, or 2% in SbI3. A larger cell for the vibrations moved six crystals' entropies by up to 1.6%, and their lowest optical modes by up to 7%, but in 39 whose first cell had forces of over 0.04 eV/Å it moved the entropy by up to 6%, and in 17 of those a low mode by 10 to 58%. ", "For a random 30 early molecules of over 35 atoms, a longer search of the gas's shapes, from another seed, gained at most 0.6 kJ/mol (0.3% of the static energy). "], "spin": {"net_unpaired_electrons": "0", "about": "No other spin of the crystal's own molecule was calculated."}, "sublimation": [{"change": "Ga(C7H9N)Cl3, crystal → Ga(C7H9N)Cl3, gas", "static_energy_kJ_per_mol": {"rev-vdW-DF2": 123.7, "r²SCAN-D4": 118.6, "r²SCAN+rVV10": 126.9, "PBE0-D4": 123.9, "range": "8.3 kJ/mol, 7% of their mean size"}, "enthalpy_at_298_K_kJ_per_mol": {"rev-vdW-DF2": 117.0, "r²SCAN-D4": 112.0, "r²SCAN+rVV10": 120.3, "PBE0-D4": 117.3, "range": "8.3 kJ/mol, 7% of their mean size"}, "entropy_at_298_K_and_1_bar_J_per_mol_K": 228, "zero_point_change_kJ_per_mol": -3.8}], "vapour_pressure_over_the_crystal": {"°C": [25, 100, 150, 200], "log10_Pa": {"r²SCAN-D4": [-2.7, 1.2, 3.0, 4.4], "r²SCAN+rVV10": [-4.2, 0.0, 2.0, 3.5], "PBE0-D4": [-3.7, 3.8]}, "K_at_which_it_is_133_Pa_(1_Torr)": {"rev-vdW-DF2": 416, "r²SCAN-D4": 397, "r²SCAN+rVV10": 427, "PBE0-D4": 416, "range": "30 K, 7% of their mean size"}}, "parts_of_the_first_static_energy_kJ_per_mol": {"parting_the_rigid_molecules_in_rev-vdW-DF2": 131.3, "their_relaxing_in_the_gas_in_rev-vdW-DF2": -7.7, "the_D4_term_of_r²SCAN-D4": 55.7, "the_D4_term_of_PBE0-D4": 101.7}, "in_rev-vdW-DF2": {"mean_bonds_Å": {"measured": {"Ga–Cl": 2.158, "Ga–N": 1.968}, "relaxed_crystal": {"Ga–Cl": 2.182, "Ga–N": 1.984}, "gas": {"Ga–Cl": 2.168, "Ga–N": 2.041}}, "crystal": {"density_g_per_cm3": 1.75, "short_contacts_between_molecules_Å": {"Cl···H": 2.81, "Cl···C": 3.4, "C···H": 2.86, "Ga···Cl": 4.16}, "lowest_optical_modes_at_Γ_cm-1": "21 37 43 47 53 56 58 67 76 76 93 96", "space_group": "P-1", "hall_symbol": "-P 1", "cell_Å_and_degrees": [6.944, 9.157, 9.495, 88.321, 71.564, 70.381], "fractional_sites": "Ga 0.1532 0.8929 0.2205; Cl 0.4065 0.7822 0.0128; Cl 0.2390 0.7893 0.4120; Cl 0.8357 0.8949 0.2247; N 0.1295 0.1138 0.2413; C 0.0818 0.4211 0.2849; C 0.2470 0.1524 0.3127; C 0.9885 0.2246 0.1904; C 0.2291 0.3068 0.3365; C 0.9574 0.3819 0.2112; C 0.3659 0.3426 0.4155; C 0.7918 0.5028 0.1601; H 0.0629 0.5436 0.3024; H 0.3561 0.0572 0.3524; H 0.8982 0.1850 0.1335; H 0.5386 0.2916 0.3491; H 0.3248 0.4688 0.4351; H 0.3462 0.2906 0.5230; H 0.7511 0.4534 0.0738; H 0.8466 0.5999 0.1174; H 0.6405 0.5537 0.2540"}, "gas": {"Ga(C7H9N)Cl3": {"search": "The learned potential OrbMol-v2 relaxed 16 shaken starts, with any groups turned, and no other isomer tried. DFT relaxed the shape that it has in the crystal's start, and the potential's lowest. They ended within 0.3 kJ/mol.", "ligand_atoms_at_bonding_distance": "Ga has 3 Cl and 1 N", "dipole_D": 10.1, "symmetry_within_0.3_Å_with_its_nearly_free_rotors_taken_as_round": {"symmetry_number": 2}, "lowest_modes_cm-1": "7 30 33 46 76 107 110 129 159 169 189 204", "structure_Å": "Ga -0.935 0.602 -0.571; Cl 0.180 1.797 -1.992; Cl -2.129 -0.977 -1.457; Cl -1.888 1.737 1.013; N 0.538 -0.418 0.406; C 2.642 -1.705 1.616; C 0.974 -1.592 -0.083; C 1.126 0.130 1.485; C 2.037 -2.284 0.496; C 2.197 -0.485 2.134; C 2.505 -3.594 -0.071; C 2.836 0.149 3.336; H 3.480 -2.219 2.099; H 0.437 -1.978 -0.953; H 0.708 1.079 1.829; H 3.547 -3.521 -0.417; H 2.469 -4.387 0.692; H 1.884 -3.908 -0.920; H 2.326 1.079 3.619; H 3.893 0.385 3.138; H 2.810 -0.533 4.200"}}}, "doubts": ["Some of these results are doubtful; see the notes after them."], "notes_on_the_results": {"doubts": ["Free Ga(C7H9N)Cl3 has 1 mode under 15 cm⁻¹ in size. Unless it's only a group's turning, such a mode swings too far in the harmonic model, and each may overstate the pressure two to four times."]}, "run_times": ["r²SCAN single point on a molecule, to choose its spin, in VASP (21 atoms): 39 s on 16 vCPUs (AMD EPYC).", "rev-vdW-DF2 relaxation of a crystal and its cell in VASP (42 atoms): 482 s on 16 vCPUs (AMD EPYC).", "rev-vdW-DF2 force constants of a crystal by finite differences in VASP, 2 runs (126 atoms): 4,695 to 5,820 s each on 16 vCPUs (AMD EPYC).", "phonons and free energies from the force constants, in Phonopy (42 atoms): 4 s on 4 vCPUs (Intel Xeon).", "single points on a crystal, up to r²SCAN+rVV10, in VASP (42 atoms): 199 s on 16 vCPUs (AMD EPYC).", "single points on a crystal, up to PBE0, in VASP (42 atoms): 1,346 s on 16 vCPUs (Intel Xeon).", "rev-vdW-DF2 single point on a molecule in its crystal's shape, in VASP (21 atoms): 80 s on 16 vCPUs (AMD EPYC).", "a search of a molecule's shapes, with the learned potential OrbMol-v2 (21 atoms): 21 s on 8 vCPUs (AMD EPYC).", "rev-vdW-DF2 relaxation of a molecule in VASP, 2 runs (21 atoms): 388 to 837 s each on 16 vCPUs (AMD EPYC).", "rev-vdW-DF2 force constants of a molecule by finite differences in VASP, 2 runs (21 atoms): 1,299 to 1,654 s each on 16 vCPUs (AMD EPYC, Intel Xeon).", "single points on a molecule, up to r²SCAN+rVV10, in VASP (21 atoms): 306 s on 16 vCPUs (AMD EPYC).", "single points on a molecule, up to PBE0, in VASP (21 atoms): 81 s on 16 vCPUs (AMD EPYC)."]}